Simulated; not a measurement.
{"formula": "NaInSe2", "space_group": "R-3m", "property": "relaxed structure and ground state", "method": {"name": "PBE+D3", "program": "dft", "in_general": "The crystal is relaxed with density functional theory in a plane-wave PAW code, using PBE+D3, with spin. That is PBE, a GGA functional, with the D3(BJ) correction for dispersion forces. DFT starts from a learned potential's guess (PET-MAD or PET-OMat) where that lies near the starting structure, and from the starting structure too where the guess goes far. A few collinear magnetic orders are tried wherever a moment survives, and the relaxation keeps the starting symmetry unless such an order lowers it. All this is at 0 K, for perfectly ordered crystals, without zero-point energy, spin–orbit coupling or a Hubbard U."}, "structure": {"cell": {"a": 3.981, "c": 20.647}, "sites": [["Na", "3a", 0, 0, 0], ["In", "3b", 0, 0, 0.5], ["Se", "6c", 0, 0, 0.2419]], "relaxed_in": "PBE+D3", "starting_structure": "a measured one from the Crystallography Open Database", "before_relaxation": {"space_group": "R-3m", "cell": {"a": 3.972, "c": 20.89}, "sites": [["Na", "3a", 0, 0, 0], ["In", "3b", 0, 0, 0.5], ["Se", "6c", 0, 0, 0.24]]}}, "values": {"volume_Å3_per_atom": 23.61, "density_g_per_cm3": 5.2, "formation_energy_eV_per_atom": -0.838, "band_gap_eV": 1.04, "least_direct_gap_eV": 1.3, "magnetic_order": "none"}, "measured": ["Measured at an unlisted temperature: a = 3.972 Å and c = 20.890 Å (Hoppe et al., Zeitschrift für anorganische und allgemeine Chemie 309, 49, 1961; COD 1537426). The relaxed volume is 0.7% smaller. In the measured cell, the relaxed fractional coordinates put every atom within 0.04 Å of its measured place."], "notes_on_the_results": {"notes": ["Relaxed NaInSe₂: space group R-3m, 4 atoms in the primitive cell, 23.61 Å³ per atom, 5.20 g/cm³", "Neighbours: Na has 6 Se at 2.97 Å [NaSe₆ octahedron, angles 84 to 96°]. In has 6 Se at 2.77 Å [InSe₆ octahedron]. Se has 3 In at 2.77 Å and 3 Na at 2.97 Å. The shortest Na–Na distance is 3.98 Å and In–In 3.98 Å.", "Formation energy: −0.838 eV per atom, from bcc Na (space group Im-3m), fcc In (space group Fm-3m, not its usual form) and trigonal Se (space group P3_121).", "Magnetism: no moments survive from a start with parallel spins.", "Band gap (PBE+D3): 1.04 eV, indirect, from a point near k = (0, 0.12, 1.07) to the zone-boundary point k = (0, 0.5, 1). The least direct gap is 1.30 eV, at the zone-boundary point k = (0, 0.5, 1). Here k is in the reciprocal axes of the conventional cell."]}, "run_times": {"this_calculation": ["PBE+D3 single point, 2 runs (4 atoms): 2 s (108 k-points, spin-polarised) and 3 s (500 k-points) on 4 vCPUs (Intel Xeon).", "PBE+D3 relaxation (4 atoms, 108 k-points, 7 steps): 7 s on 4 vCPUs (Intel Xeon).", "PBE+D3 single point with band energies, 3 runs (4 atoms, 108 k-points): from 2 s (bands at 55 k-points) to 3 s (bands at 81 k-points) on 4 vCPUs (Intel Xeon), summing to 7 s.", "s-dftd3, D3 dispersion energies at several volumes (4 atoms): 1 s on 4 vCPUs (AMD EPYC).", "Together these used 80 vCPU-seconds."]}}